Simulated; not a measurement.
{"formula": "Ta4VMn5", "space_group": "P4/mmm", "property": "surface energy and work function", "of": {"face": "(1 0 0)", "terminations": ["Ta4V, with 5 Mn at 1.52 Å beneath it as cut", "5 Mn, with Ta4V at 1.52 Å beneath it as cut"]}, "method": {"name": "r²SCAN on a slab", "program": "dft", "known_error": "In our r²SCAN tests on four faces of Fe and Ni, work functions were 0.25 to 1.0 eV too low, and Fe's mean surface energy matched measurement; other magnets' are untested."}, "notes": ["The slab was started in the crystal's magnetic order, and no other was tried at the face.", "The surface stress is rough: in our test on one face of a metal, it went from 0.8 to 1.9 N/m with the mesh and the thickness.", "The moments are sizes, for each element's outermost atoms, however deep those lie. Each is within a sphere whose radius is about 0.4 of its atom's shortest bond, so a change in that bond at the face changes the value by that alone.", "The slab's two sides differ, so its energy and stress are their means, and any pair of numbers is in the order of the terminations.", "The slab is bare and stoichiometric. A learned potential (PET-OMat) chose its cut and starting positions, from which r²SCAN relaxed it, with its middle held. A reconstruction may have been missed, and no other thickness was tried.", "The values leave out spin–orbit coupling.", "The remaining notes are on the crystal's structure and ground state.", "r²SCAN can give a metal moments that are too large, or that the real one lacks, and can choose the wrong order."], "structure": {"cell": {"a": 3.043, "c": 15.236}, "sites": [["Ta", "2g", 0, 0, 0.2011], ["Ta", "2g", 0, 0, 0.4003], ["V", "1a", 0, 0, 0], ["Mn", "1d", 0.5, 0.5, 0.5], ["Mn", "2h", 0.5, 0.5, 0.0943], ["Mn", "2h", 0.5, 0.5, 0.2994]], "relaxed_in": "r²SCAN", "starting_structure": "a calculated one from the Alexandria database", "slab": {"atoms": 40, "thickness_A": 12.2, "surface_cell": {"a": 3.04, "b": 15.24, "gamma": 90.0}}}, "values": {"mean_surface_energy_J_per_m2": 2.57, "work_function_eV": [4.28, 3.6], "mean_tensile_surface_stress_averaged_over_directions_N_per_m": 2.7, "outer_atoms_move_out_from_slab_middle_A": [{"Ta": -0.05, "V": -0.07}, {"Mn": {"least": 0.05, "greatest": 0.24}}], "moment_within_spheres_of_topmost_atoms_μB": [{"Ta": 0.07, "V": 2.37, "Mn": {"least": 0.02, "greatest": 2.8}}, {"Ta": 0.43, "V": 2.07, "Mn": 3.84}], "their_moment_within_spheres_in_the_crystal_μB": [{"Ta": {"least": 0, "greatest": 0.32}, "V": 1.89, "Mn": {"least": 0.01, "greatest": 2.5}}, {"Ta": {"least": 0, "greatest": 0.32}, "V": 1.89, "Mn": {"least": 0.01, "greatest": 2.5}}]}, "ground_state": {"method": "r²SCAN", "program": "dft", "energy_above_hull_meV_per_atom": 43, "magnetic_order": "ferrimagnetic"}, "notes_on_the_results": {"notes": ["The cut breaks 34.5 Ta–Mn (2.62 to 2.70 Å), 10.8 Mn–Mn (3.04 Å), 8.6 Ta–Ta (3.04 Å), 8.6 V–Mn (2.59 Å) and 2.2 V–V (3.04 Å) bonds per nm², for the two new faces together."]}, "run_times": {"this_property": ["The learned potential PET-OMat, first guess at the structure, which DFT may not use (10 atoms): 8 s on 4 vCPUs (AMD EPYC).", "The learned potential PET-OMat, screening and relaxations of candidate slabs, 3 runs (at most 96 atoms): from 23 s (1 face) to 2.4 min (15 faces) on 16 vCPUs (AMD EPYC), summing to 3.2 min.", "r²SCAN relaxation in a fixed cell, 3 runs (spin-polarised, cell with vacuum): from 14 s (10 atoms, 144 k-points, 5 steps) to 2.5 min (40 atoms, 36 k-points, 6 steps) on 16 vCPUs (AMD EPYC), summing to 4.2 min.", "r²SCAN single point, 6 runs (spin-polarised): from 12 s (10 atoms, 324 k-points, cell with vacuum) to 2.7 min (50 atoms, 52 k-points, cell with vacuum) on 16 vCPUs, summing to 7.3 min.", "Together these used 3.9 vCPU-hours.", "These runs were for 3 cuts of its faces together."]}}